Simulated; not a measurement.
{"material": "amorphous NdScO₃ on Si", "family": "amorphous insulators on silicon, germanium and other cubic channels", "design": {"channel": "Si", "host": "Nd", "guest": "Sc", "share": 0.5, "nitrogen": 0}, "what": "one periodic stack of amorphous NdScO₃ and Si(001), with two interfaces", "formula": "Nd22Sc22O82Si88", "method": "A stack is periodic, with two abrupt interfaces on Si(001), and has no native oxide, interlayer, hydrogen or fixed charge. The insulator has just enough extra anions to take the electrons of the faces' cut bonds. The insulator was melted and quenched between the faces by the learned potential PET-MAD, with every mass set to 25 u, under restraints that keep the channel whole, its back bonds free of anions, the anions apart and the film unpolarised. Then r²SCAN relaxed it for up to about eight steps at one k-point, with the channel's inner planes held, and lined up the two sides by the potentials at their atoms. The insulator's edges are medians over 6 cells of the glass alone, which PET-MAD quenched and r²SCAN relaxed. They are from PBE0 with 1/ε∞ of exact exchange, in one snapshot of PET-MAD's zero-point and 300 K vibrations. The channel's edges are HSE06's at r²SCAN's lattice, with the valence edge raised as spin–orbit coupling raises r²SCAN's. The code is our DFT code, but for the channel's lattice and spin–orbit shift and the glass's ε∞, which are VASP's.", "check_against_measurements": {"summary": "This method failed its check, against internal photoemission from one group on 12 channels and photoemission from seven groups on silicon. Between channels, a change in the insulator's conduction edge over the channel's valence edge was 0.68 eV off (root mean square), where 0.5 was allowed and predicting no change gives 0.70. A change of insulator was 0.69 eV off for electrons, against 0.64, and 0.87 for holes, against 0.92. Without silica, both were about twice as far off as predicting no change. Against internal photoemission, the conduction edges of insulators other than silica lay 0.5 eV too low on silicon, on average, and 0.5 eV too high on germanium. Barriers for holes were 0.7 eV too high on average, and Al₂O₃'s and HfO₂'s on silicon 0.9 to 2.3 eV too high. Nine of the alloy channels weren't compared, SiGe among them. The channel's gap, which the barrier for electrons subtracts, is unchecked, as are the density, the permittivity and the bonds.", "properties": {}}, "known_limit": "Where our DFT code holds a lanthanide's 4f shell in the core, it uses pslibrary's PAW files with an added f projector. That projector was set by agreement with VASP, so a repeat in VASP isn't wholly independent.", "caveats": ["The potential feels no long-range field, and it sets where the ions near the interface end up, and so the interface's dipole. Melting eight pairs again in r²SCAN moved their mean barriers by up to 0.7 eV, and the standard errors leave that out.", "A stack has a gap if r²SCAN gives it over 0.3 eV at its one k-point. The others are averaged in, and the mean is unsound if they are the majority.", "The learned potential treated Nd as La. DFT has Nd with its 4f shell in the core, so the edges leave out any 4f levels.", "By our own rule, a cell is partly crystallised if its cations' strongest Bragg peak is over half a perfect crystal's. Glassy ones have 0.15 to 0.4 of it, and some lie between.", "The hybrid's gaps of these glasses can miss those of real films by about 2 eV either way. Silica's is 9.9 eV against a measured 8.9 (Afanas'ev and Stesmans, 2000)."], "against_photoemission": "This very pair wasn't compared. In the check's LaScO₃ on Si, the insulator's conduction edge over the channel's valence edge is 0.18 eV below one group's measured value, and the barrier for holes is within 0.1 eV of what follows from that group's gap of the insulator. In the check's Sc₂O₃ on Si, the insulator's conduction edge over the channel's valence edge is 0.33 eV below one group's measured value, and the barrier for holes is 0.51 eV above what follows from that group's gap of the insulator. This design may miss by another amount.", "this_stack": {"electron_barrier_ev": 1.586, "hole_barrier_ev": 2.658, "r2scan_gap_at_one_k_point_ev": 1.268}, "mean_of_all_stacks": {"electron_barrier_ev": 1.686, "hole_barrier_ev": 2.557, "percent_with_a_gap": 100.0}, "partly_crystallised": false, "strongest_bragg_peak_of_the_cations": 0.335, "mean_atom_of_the_channel_faces": {"bonds_to_insulator_anions": 2.0, "bonds_to_insulator_cations": 0.0, "bonds_along_the_face": 0.0, "share_with_under_four_bonds": 0.0}, "largest_force_left_ev_angstrom": 0.244, "quench_ps": 13.8, "structure_from_learned_potential": {"lattice_angstrom": [[10.88, 0.0, 0.0], [0.0, 10.88, 0.0], [0.0, 0.0, 31.434]], "sites_fractional": [["Si", 0.9801, 0.9929, 0.4304], ["Si", 0.2528, 0.2639, 0.4343], ["Si", 0.9848, 0.4799, 0.4271], ["Si", 0.282, 0.7639, 0.4402], ["Si", 0.491, 0.9763, 0.4401], ["Si", 0.7763, 0.2697, 0.4368], ["Si", 0.4609, 0.4697, 0.4363], ["Si", 0.7749, 0.7719, 0.4316], ["Si", 0.1278, 0.373, 0.3863], ["Si", 0.3776, 0.1211, 0.3958], ["Si", 0.1335, 0.8738, 0.3952], ["Si", 0.3733, 0.6223, 0.3918], ["Si", 0.6209, 0.3717, 0.3957], ["Si", 0.8714, 0.1306, 0.3882], ["Si", 0.6226, 0.8734, 0.3912], ["Si", 0.8731, 0.6244, 0.3886], ["Si", 0.0001, 0.2492, 0.3448], ["Si", 0.2521, 0.0009, 0.3491], ["Si", 0.0051, 0.7523, 0.348], ["Si", 0.2505, 0.5035, 0.3456], ["Si", 0.5001, 0.2464, 0.3494], ["Si", 0.7464, 0.9999, 0.3466], ["Si", 0.5, 0.7466, 0.3474], ["Si", 0.7429, 0.4973, 0.348], ["Si", 0.125, 0.125, 0.3028], ["Si", 0.375, 0.375, 0.3028], ["Si", 0.125, 0.625, 0.3028], ["Si", 0.375, 0.875, 0.3028], ["Si", 0.625, 0.125, 0.3028], ["Si", 0.875, 0.375, 0.3028], ["Si", 0.625, 0.625, 0.3028], ["Si", 0.875, 0.875, 0.3028], ["Si", 0.0, 0.0, 0.2596], ["Si", 0.25, 0.25, 0.2596], ["Si", 0.0, 0.5, 0.2596], ["Si", 0.25, 0.75, 0.2596], ["Si", 0.5, 0.0, 0.2596], ["Si", 0.75, 0.25, 0.2596], ["Si", 0.5, 0.5, 0.2596], ["Si", 0.75, 0.75, 0.2596], ["Si", 0.125, 0.375, 0.2163], ["Si", 0.375, 0.125, 0.2163], ["Si", 0.125, 0.875, 0.2163], ["Si", 0.375, 0.625, 0.2163], ["Si", 0.625, 0.375, 0.2163], ["Si", 0.875, 0.125, 0.2163], ["Si", 0.625, 0.875, 0.2163], ["Si", 0.875, 0.625, 0.2163], ["Si", 0.0, 0.25, 0.1731], ["Si", 0.25, 0.0, 0.1731], ["Si", 0.0, 0.75, 0.1731], ["Si", 0.25, 0.5, 0.1731], ["Si", 0.5, 0.25, 0.1731], ["Si", 0.75, 0.0, 0.1731], ["Si", 0.5, 0.75, 0.1731], ["Si", 0.75, 0.5, 0.1731], ["Si", 0.125, 0.125, 0.1298], ["Si", 0.375, 0.375, 0.1298], ["Si", 0.125, 0.625, 0.1298], ["Si", 0.375, 0.875, 0.1298], ["Si", 0.625, 0.125, 0.1298], ["Si", 0.875, 0.375, 0.1298], ["Si", 0.625, 0.625, 0.1298], ["Si", 0.875, 0.875, 0.1298], ["Si", 0.0056, 0.9949, 0.0854], ["Si", 0.2594, 0.244, 0.0841], ["Si", 0.008, 0.4956, 0.0869], ["Si", 0.2512, 0.753, 0.0866], ["Si", 0.5036, 0.9984, 0.0843], ["Si", 0.7514, 0.2457, 0.0891], ["Si", 0.5044, 0.4968, 0.0864], ["Si", 0.753, 0.7486, 0.0845], ["Si", 0.1366, 0.3726, 0.0425], ["Si", 0.3886, 0.1246, 0.0367], ["Si", 0.1387, 0.881, 0.0392], ["Si", 0.3829, 0.6301, 0.0457], ["Si", 0.633, 0.3677, 0.0446], ["Si", 0.8719, 0.1196, 0.0465], ["Si", 0.6288, 0.8727, 0.0395], ["Si", 0.8885, 0.6244, 0.0436], ["Si", 0.9824, 0.2604, 0.0071], ["Si", 0.2837, 0.9843, 0.9906], ["Si", 0.0405, 0.7233, 0.0009], ["Si", 0.2543, 0.5175, 0.0015], ["Si", 0.5438, 0.229, 0.9939], ["Si", 0.7447, 0.0115, 0.9976], ["Si", 0.4829, 0.7658, 0.9974], ["Si", 0.7841, 0.4721, 0.0055], ["O", 0.0436, 0.5278, 0.4716], ["O", 0.1691, 0.219, 0.4739], ["O", 0.8899, 0.9995, 0.6735], ["O", 0.2115, 0.5986, 0.8032], ["O", 0.3229, 0.2468, 0.8763], ["Nd", 0.4734, 0.0408, 0.5623], ["O", 0.4643, 0.9692, 0.694], ["O", 0.7081, 0.4678, 0.5366], ["O", 0.6941, 0.105, 0.5653], ["O", 0.6628, 0.9776, 0.7607], ["O", 0.8036, 0.1595, 0.7838], ["Nd", 0.4718, 0.5068, 0.6357], ["O", 0.9848, 0.0437, 0.4796], ["O", 0.2203, 0.8507, 0.6942], ["Nd", 0.5847, 0.7788, 0.7269], ["O", 0.4559, 0.1715, 0.7538], ["Sc", 0.3185, 0.757, 0.5477], ["Nd", 0.9916, 0.6334, 0.8004], ["Sc", 0.3767, 0.4205, 0.5288], ["O", 0.5193, 0.3545, 0.6931], ["Nd", 0.027, 0.7048, 0.5148], ["O", 0.0643, 0.1152, 0.5716], ["O", 0.5687, 0.4931, 0.8917], ["O", 0.5274, 0.6932, 0.9547], ["O", 0.2724, 0.3835, 0.7453], ["O", 0.7562, 0.7304, 0.8895], ["O", 0.2081, 0.3767, 0.5617], ["O", 0.155, 0.6952, 0.5756], ["Nd", 0.3808, 0.0281, 0.8806], ["Sc", 0.0577, 0.0275, 0.8153], ["O", 0.5654, 0.9159, 0.8744], ["O", 0.9698, 0.534, 0.5569], ["Sc", 0.3688, 0.8565, 0.658], ["Nd", 0.8967, 0.1665, 0.6202], ["O", 0.3738, 0.7066, 0.8731], ["O", 0.7497, 0.742, 0.6812], ["Sc", 0.8442, 0.3407, 0.7739], ["O", 0.0291, 0.1785, 0.9683], ["O", 0.2717, 0.5108, 0.6612], ["Nd", 0.3208, 0.9813, 0.7579], ["O", 0.3173, 0.887, 0.5996], ["O", 0.4934, 0.3019, 0.5493], ["O", 0.1152, 0.0668, 0.7508], ["Sc", 0.7109, 0.3516, 0.6844], ["Sc", 0.7886, 0.0867, 0.7202], ["O", 0.8054, 0.9623, 0.9536], ["O", 0.0937, 0.4622, 0.8842], ["O", 0.7794, 0.6961, 0.7682], ["O", 0.2386, 0.9839, 0.8276], ["Sc", 0.673, 0.5495, 0.7871], ["Sc", 0.5633, 0.7359, 0.8871], ["Nd", 0.6094, 0.6549, 0.5286], ["Nd", 0.7578, 0.1253, 0.8994], ["Nd", 0.2651, 0.6198, 0.7246], ["O", 0.0201, 0.3914, 0.771], ["Sc", 0.4596, 0.379, 0.755], ["O", 0.0051, 0.7653, 0.9535], ["O", 0.9673, 0.8726, 0.7872], ["O", 0.8655, 0.2924, 0.8984], ["Nd", 0.1026, 0.5271, 0.618], ["O", 0.9808, 0.7483, 0.6441], ["O", 0.0903, 0.2621, 0.6414], ["Nd", 0.1015, 0.2715, 0.715], ["O", 0.406, 0.5761, 0.5642], ["O", 0.5733, 0.1766, 0.8539], ["O", 0.6699, 0.1608, 0.6794], ["Nd", 0.0972, 0.8921, 0.6022], ["O", 0.5612, 0.0178, 0.483], ["O", 0.8891, 0.8873, 0.5704], ["O", 0.4116, 0.434, 0.821], ["Nd", 0.7551, 0.8622, 0.817], ["Nd", 0.182, 0.6474, 0.9028], ["Nd", 0.0172, 0.8723, 0.7154], ["O", 0.074, 0.1919, 0.8403], ["O", 0.6705, 0.405, 0.6263], ["Sc", 0.5295, 0.4975, 0.9502], ["O", 0.5008, 0.5646, 0.7534], ["Sc", 0.4863, 0.1613, 0.6848], ["O", 0.7531, 0.748, 0.4821], ["O", 0.9041, 0.4913, 0.6503], ["O", 0.8906, 0.373, 0.9902], ["Sc", 0.4809, 0.3365, 0.8691], ["O", 0.3827, 0.8732, 0.4512], ["O", 0.3295, 0.4906, 0.9577], ["O", 0.8786, 0.8817, 0.4381], ["O", 0.6348, 0.3442, 0.7823], ["O", 0.7483, 0.2176, 0.4845], ["O", 0.3526, 0.3681, 0.4543], ["Sc", 0.8942, 0.8322, 0.9085], ["O", 0.3726, 0.1686, 0.6343], ["Sc", 0.8048, 0.4933, 0.5917], ["O", 0.8231, 0.4857, 0.8211], ["Sc", 0.8692, 0.6078, 0.6981], ["O", 0.4869, 0.8289, 0.5425], ["Nd", 0.1101, 0.2511, 0.9081], ["O", 0.7698, 0.4764, 0.7299], ["O", 0.3826, 0.7808, 0.7669], ["Sc", 0.8158, 0.7954, 0.6235], ["Sc", 0.6771, 0.2909, 0.5423], ["O", 0.2959, 0.1221, 0.5463], ["O", 0.256, 0.0382, 0.9436], ["O", 0.7282, 0.6649, 0.5927], ["O", 0.1565, 0.8896, 0.5294], ["Nd", 0.0101, 0.3527, 0.5198], ["Nd", 0.778, 0.9939, 0.5119], ["O", 0.888, 0.9773, 0.8665], ["Sc", 0.4026, 0.6418, 0.8135], ["O", 0.5184, 0.3015, 0.9495], ["Nd", 0.8408, 0.4981, 0.895], ["O", 0.8752, 0.2534, 0.708], ["O", 0.8888, 0.3714, 0.4461], ["O", 0.0356, 0.6528, 0.7266], ["O", 0.0048, 0.7144, 0.8698], ["O", 0.4515, 0.7002, 0.6722], ["O", 0.5881, 0.6876, 0.8233], ["O", 0.2454, 0.7015, 0.4855], ["O", 0.8612, 0.3075, 0.57], ["O", 0.3813, 0.8686, 0.9812], ["Nd", 0.1984, 0.3749, 0.8174], ["O", 0.6469, 0.1216, 0.9791], ["Sc", 0.1471, 0.0653, 0.5159], ["Sc", 0.2254, 0.2175, 0.5974], ["Sc", 0.6161, 0.1614, 0.7914], ["O", 0.7187, 0.5145, 0.9617], ["O", 0.4916, 0.5225, 0.4829], ["O", 0.1455, 0.6172, 0.9864]]}, "structure_after_r2scan": {"lattice_angstrom": [[10.88, 0.0, 0.0], [0.0, 10.88, 0.0], [0.0, 0.0, 31.434]], "sites_fractional": [["Si", 0.9718, 0.9907, 0.4316], ["Si", 0.2449, 0.2697, 0.4344], ["Si", 0.9794, 0.4823, 0.4269], ["Si", 0.2745, 0.7682, 0.4386], ["Si", 0.4856, 0.9776, 0.4396], ["Si", 0.7752, 0.2686, 0.4359], ["Si", 0.4577, 0.4731, 0.4369], ["Si", 0.7655, 0.7718, 0.4328], ["Si", 0.1231, 0.3769, 0.3858], ["Si", 0.3712, 0.1234, 0.3966], ["Si", 0.1279, 0.8773, 0.395], ["Si", 0.37, 0.6244, 0.392], ["Si", 0.6177, 0.3727, 0.3963], ["Si", 0.8685, 0.1283, 0.3878], ["Si", 0.6194, 0.8763, 0.3909], ["Si", 0.8662, 0.6261, 0.3892], ["Si", 0.9989, 0.248, 0.3448], ["Si", 0.2506, 0.0013, 0.3488], ["Si", 0.0018, 0.7517, 0.3482], ["Si", 0.2501, 0.5034, 0.3453], ["Si", 0.4977, 0.2463, 0.3496], ["Si", 0.7451, 0.9987, 0.3459], ["Si", 0.499, 0.7464, 0.3472], ["Si", 0.7412, 0.496, 0.3478], ["Si", 0.125, 0.125, 0.3028], ["Si", 0.375, 0.375, 0.3028], ["Si", 0.125, 0.625, 0.3028], ["Si", 0.375, 0.875, 0.3028], ["Si", 0.625, 0.125, 0.3028], ["Si", 0.875, 0.375, 0.3028], ["Si", 0.625, 0.625, 0.3028], ["Si", 0.875, 0.875, 0.3028], ["Si", 0.0, 0.0, 0.2596], ["Si", 0.25, 0.25, 0.2596], ["Si", 0.0, 0.5, 0.2596], ["Si", 0.25, 0.75, 0.2596], ["Si", 0.5, 0.0, 0.2596], ["Si", 0.75, 0.25, 0.2596], ["Si", 0.5, 0.5, 0.2596], ["Si", 0.75, 0.75, 0.2596], ["Si", 0.125, 0.375, 0.2163], ["Si", 0.375, 0.125, 0.2163], ["Si", 0.125, 0.875, 0.2163], ["Si", 0.375, 0.625, 0.2163], ["Si", 0.625, 0.375, 0.2163], ["Si", 0.875, 0.125, 0.2163], ["Si", 0.625, 0.875, 0.2163], ["Si", 0.875, 0.625, 0.2163], ["Si", 0.0, 0.25, 0.1731], ["Si", 0.25, 0.0, 0.1731], ["Si", 0.0, 0.75, 0.1731], ["Si", 0.25, 0.5, 0.1731], ["Si", 0.5, 0.25, 0.1731], ["Si", 0.75, 0.0, 0.1731], ["Si", 0.5, 0.75, 0.1731], ["Si", 0.75, 0.5, 0.1731], ["Si", 0.125, 0.125, 0.1298], ["Si", 0.375, 0.375, 0.1298], ["Si", 0.125, 0.625, 0.1298], ["Si", 0.375, 0.875, 0.1298], ["Si", 0.625, 0.125, 0.1298], ["Si", 0.875, 0.375, 0.1298], ["Si", 0.625, 0.625, 0.1298], ["Si", 0.875, 0.875, 0.1298], ["Si", 0.0045, 0.9952, 0.0845], ["Si", 0.2568, 0.2464, 0.0838], ["Si", 0.0065, 0.4977, 0.0864], ["Si", 0.2497, 0.7532, 0.0859], ["Si", 0.5022, 0.9987, 0.0841], ["Si", 0.7532, 0.2434, 0.0883], ["Si", 0.5036, 0.4963, 0.0863], ["Si", 0.7542, 0.7481, 0.0845], ["Si", 0.1342, 0.3764, 0.0418], ["Si", 0.383, 0.1242, 0.0362], ["Si", 0.1339, 0.8781, 0.0372], ["Si", 0.3802, 0.627, 0.0452], ["Si", 0.6314, 0.3662, 0.0446], ["Si", 0.8752, 0.1213, 0.0438], ["Si", 0.6288, 0.8713, 0.0399], ["Si", 0.8864, 0.6239, 0.0415], ["Si", 0.9865, 0.2643, 0.004], ["Si", 0.2823, 0.979, 0.9902], ["Si", 0.0359, 0.7224, 0.9969], ["Si", 0.2493, 0.5204, 0.9994], ["Si", 0.537, 0.2294, 0.9944], ["Si", 0.7397, 0.0134, 0.9977], ["Si", 0.4831, 0.7621, 0.9981], ["Si", 0.781, 0.4693, 0.0048], ["O", 0.0356, 0.5324, 0.4716], ["O", 0.1564, 0.2325, 0.4741], ["O", 0.8892, 0.0146, 0.6696], ["O", 0.1972, 0.6066, 0.8024], ["O", 0.2933, 0.2622, 0.8729], ["Nd", 0.4685, 0.0525, 0.5598], ["O", 0.4541, 0.9721, 0.6941], ["O", 0.6957, 0.4649, 0.5402], ["O", 0.6835, 0.0976, 0.5636], ["O", 0.6429, 0.9821, 0.7615], ["O", 0.7862, 0.1683, 0.7823], ["Nd", 0.4732, 0.5278, 0.6395], ["O", 0.9732, 0.0501, 0.4797], ["O", 0.2138, 0.8551, 0.6947], ["Nd", 0.5735, 0.7914, 0.7243], ["O", 0.4335, 0.1752, 0.7513], ["Sc", 0.2989, 0.788, 0.5435], ["Nd", 0.9706, 0.6233, 0.7982], ["Sc", 0.381, 0.4127, 0.5301], ["O", 0.4922, 0.3553, 0.6892], ["Nd", 0.0177, 0.7096, 0.5146], ["O", 0.061, 0.1159, 0.5759], ["O", 0.5651, 0.486, 0.8916], ["O", 0.5219, 0.6935, 0.9537], ["O", 0.2556, 0.3959, 0.7442], ["O", 0.7378, 0.7334, 0.8882], ["O", 0.1996, 0.3774, 0.5618], ["O", 0.1516, 0.7034, 0.5729], ["Nd", 0.3538, 0.0484, 0.8779], ["Sc", 0.0492, 0.0423, 0.8067], ["O", 0.5461, 0.9358, 0.8778], ["O", 0.9636, 0.5403, 0.5554], ["Sc", 0.3568, 0.868, 0.655], ["Nd", 0.9093, 0.2002, 0.6289], ["O", 0.3561, 0.7092, 0.8728], ["O", 0.7473, 0.7552, 0.6808], ["Sc", 0.8354, 0.3467, 0.7736], ["O", 0.044, 0.1956, 0.9637], ["O", 0.2679, 0.5395, 0.6613], ["Nd", 0.3113, 0.9839, 0.7544], ["O", 0.2949, 0.9058, 0.5978], ["O", 0.495, 0.2838, 0.5449], ["O", 0.1135, 0.0752, 0.7444], ["Sc", 0.6855, 0.3552, 0.6931], ["Sc", 0.7873, 0.0874, 0.7223], ["O", 0.7929, 0.964, 0.9525], ["O", 0.0678, 0.4763, 0.8766], ["O", 0.7685, 0.705, 0.77], ["O", 0.2255, 0.9947, 0.823], ["Sc", 0.6596, 0.5605, 0.7825], ["Sc", 0.5436, 0.7539, 0.8871], ["Nd", 0.5954, 0.653, 0.5319], ["Nd", 0.7139, 0.1153, 0.8995], ["Nd", 0.2452, 0.6362, 0.725], ["O", 0.0082, 0.4113, 0.7712], ["Sc", 0.4407, 0.3877, 0.7512], ["O", 0.9971, 0.7617, 0.9487], ["O", 0.931, 0.9169, 0.7775], ["O", 0.83, 0.2904, 0.8953], ["Nd", 0.1146, 0.5281, 0.6125], ["O", 0.9695, 0.7633, 0.6432], ["O", 0.1023, 0.2704, 0.6451], ["Nd", 0.0939, 0.2805, 0.7181], ["O", 0.42, 0.5515, 0.5689], ["O", 0.5478, 0.1881, 0.8495], ["O", 0.6575, 0.1644, 0.687], ["Nd", 0.0784, 0.8987, 0.5985], ["O", 0.5562, 0.0176, 0.4827], ["O", 0.8866, 0.8687, 0.5621], ["O", 0.4054, 0.4418, 0.818], ["Nd", 0.7433, 0.8698, 0.8152], ["Nd", 0.1527, 0.6609, 0.8969], ["Nd", 0.0075, 0.88, 0.7107], ["O", 0.0546, 0.2089, 0.8289], ["O", 0.6778, 0.4274, 0.6366], ["Sc", 0.5179, 0.4974, 0.9509], ["O", 0.4934, 0.572, 0.7477], ["Sc", 0.4742, 0.162, 0.6832], ["O", 0.7279, 0.7478, 0.4822], ["O", 0.9267, 0.4988, 0.6461], ["O", 0.8876, 0.3728, 0.9874], ["Sc", 0.4568, 0.3422, 0.8685], ["O", 0.3778, 0.8743, 0.4513], ["O", 0.3278, 0.4879, 0.957], ["O", 0.8776, 0.8735, 0.443], ["O", 0.6253, 0.3467, 0.7682], ["O", 0.7482, 0.2136, 0.4834], ["O", 0.3493, 0.3705, 0.4533], ["Sc", 0.8762, 0.8374, 0.9062], ["O", 0.3774, 0.1543, 0.6283], ["Sc", 0.8018, 0.4968, 0.592], ["O", 0.7992, 0.4868, 0.8186], ["Sc", 0.8704, 0.6131, 0.6918], ["O", 0.4764, 0.8321, 0.5449], ["Nd", 0.0444, 0.2726, 0.898], ["O", 0.7743, 0.49, 0.7284], ["O", 0.3714, 0.7842, 0.765], ["Sc", 0.8043, 0.8047, 0.621], ["Sc", 0.6792, 0.2838, 0.5405], ["O", 0.287, 0.1318, 0.5423], ["O", 0.2575, 0.0185, 0.9414], ["O", 0.7203, 0.6683, 0.5932], ["O", 0.1461, 0.899, 0.5262], ["Nd", 0.0049, 0.3637, 0.5194], ["Nd", 0.7699, 0.9898, 0.5108], ["O", 0.8496, 0.9858, 0.8669], ["Sc", 0.3884, 0.6516, 0.813], ["O", 0.5094, 0.2984, 0.9493], ["Nd", 0.7813, 0.4974, 0.8916], ["O", 0.8719, 0.2579, 0.7079], ["O", 0.8869, 0.3708, 0.4463], ["O", 0.0239, 0.6674, 0.727], ["O", 0.9896, 0.7428, 0.8611], ["O", 0.4573, 0.7231, 0.6673], ["O", 0.5711, 0.6953, 0.823], ["O", 0.2327, 0.7088, 0.4839], ["O", 0.8573, 0.3092, 0.5705], ["O", 0.3818, 0.8655, 0.9848], ["Nd", 0.19, 0.3901, 0.8163], ["O", 0.6405, 0.1222, 0.9792], ["Sc", 0.1348, 0.076, 0.5158], ["Sc", 0.2236, 0.2136, 0.5964], ["Sc", 0.5977, 0.1665, 0.7864], ["O", 0.7073, 0.5135, 0.9625], ["O", 0.4869, 0.524, 0.4841], ["O", 0.1433, 0.6196, 0.9813]]}, "definitions": "The barrier for holes is the channel's valence edge less the insulator's, and that for electrons is the insulator's conduction edge less the channel's. By our own rule, the glass's valence edge passes over one filled level for every 20 anions, which in oxides usually puts it 0.2 to 0.7 eV under the highest, and with nitrogen can put it further. Its conduction edge passes over up to as many empty levels that are spread over fewer than ten atoms.", "run_times": ["r²SCAN and HSE06 on the channel's crystal in our DFT code (8 atoms): 26 s on 16 vCPUs (Intel Xeon).", "melt, quench and vibrations of the glass with PET-MAD, 6 runs (100 atoms): 2,525 to 7,124 s each on 4 vCPUs (AMD EPYC).", "r²SCAN relaxation of the glass in our DFT code, 6 runs (100 atoms): 123 to 867 s each on 16 vCPUs (AMD EPYC, Intel Xeon).", "levels of the glass in our DFT code, once with HSE06 and twice with dielectric-dependent PBE0, 6 runs (100 atoms): 252 to 1,923 s each on 16 vCPUs (AMD EPYC).", "melt and quench of the insulator on the channel with PET-MAD, 10 runs (214 atoms): 1,047 to 3,923 s each on 16 vCPUs (AMD EPYC).", "r²SCAN relaxation of the stack in our DFT code, 10 runs (214 atoms): 173 to 305 s each on 16 vCPUs (AMD EPYC, Intel Xeon)."]}